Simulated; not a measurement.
{"formula": "Cd2OS", "space_group": "Cm", "property": "band gap under pressure", "method": {"name": "r²SCAN, from cells of slightly less and more volume with the shape and atoms relaxed, at 0 K", "program": "dft", "known_error": "In our tests of r²SCAN on nine mostly stiff crystals without moments, the gap's dE/d ln V was on average 1.0 eV from the measured one and its dE/dP 7 meV per GPa, though a soft crystal's error per GPa can be many times that."}, "notes": ["The remaining notes are on the crystal's structure and ground state.", "The gap of an oxide of Zn, Cd, In or tetravalent Sn in r²SCAN is often half the real one."], "caution": "Some of these results are doubtful; see the notes after them.", "values": {"gap_slope_with_pressure_meV_per_GPa": null, "gap_slope_with_log_volume_eV": null, "least_direct_gap_slope_with_log_volume_eV": null, "hydrostatic_bulk_modulus_GPa": 64.0}, "structure": {"cell": {"a": 12.881, "b": 3.899, "c": 6.564, "beta": 102.65}, "sites": [["Cd", "2a", 0, 0, 0], ["Cd", "2a", 0.2127, 0, 0.697], ["Cd", "2a", 0.4479, 0, 0.4121], ["Cd", "2a", 0.7349, 0, 0.1439], ["O", "2a", 0.1714, 0, 0.003], ["O", "2a", 0.9079, 0, 0.2484], ["S", "2a", 0.4148, 0, 0.7768], ["S", "2a", 0.6493, 0, 0.4601]], "relaxed_in": "r²SCAN", "starting_structure": "a calculated one from the Alexandria database"}, "ground_state": {"method": "r²SCAN", "program": "dft", "energy_above_hull_meV_per_atom": 82, "band_gap_eV": 0.56, "magnetic_order": "none"}, "notes_on_the_results": {"notes": ["With 2% less and more volume (steps of 0.02 in ln V), and the shape and atoms relaxed, the pressure changes by +1.23 and −1.33 GPa, which is a bulk modulus of 64.0 GPa. Each 1% of volume changes a by 0.13%, b by 0.11% and c by 0.60%, and the angles too.", "The r²SCAN gap changes by +72 meV when squeezed and by −62 meV when stretched. Those make no single slope. The squeezed side alone gives a dE/d ln V of −3.61 eV and the stretched side −3.09, and neither counts as a result.", "The least direct gap changes by +72 meV when squeezed and by −62 meV when stretched. Those make no single slope. The squeezed side alone gives a dE/d ln V of −3.61 eV and the stretched side −3.09, and neither counts as a result.", "The remaining notes are on the crystal's structure and ground state.", "Another structure of this formula, one from Alexandria in space group I-42d, lies 10 meV per atom below the crystal."]}, "run_times": {"this_property": ["r²SCAN relaxation in a fixed cell, 9 runs (8 atoms, 240 k-points): from 13 s (3 steps) to 22 s (5 steps) on 16 vCPUs (AMD EPYC), summing to 2.4 min.", "r²SCAN single point with band energies, 3 runs (8 atoms, 128 k-points, bands at 42 k-points): 16 to 19 s each on 4 vCPUs (AMD EPYC), summing to 51 s.", "Together these used 42 vCPU-minutes."]}}